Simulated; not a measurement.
{"formula": "Hf4GaC2", "space_group": "Cmcm", "property": "orbital make-up of the electronic states", "method": {"name": "r²SCAN, with Löwdin's projections of the states", "program": "our DFT code", "known_error": "In our tests on 61 crystals, our DFT code and VASP agreed within 0.05 eV on a centre and 1 point on a share nine times in ten, but another choice of orbitals often changes a share by 10 to 60% of itself, and typically moves a centre by 0.1 eV, or by 0.3 for an early metal's d and 0.7 for a metal's p."}, "notes": ["Our DFT code projects the states on free atoms' orbitals, made orthogonal by Löwdin's method, and our own script averages over energy, so counts and shares are approximate.", "A shell's centre is the mean energy of the middle 80% of its filled states, over all its element's atoms, and its marks are the means around their 10% and 90% points. Its count includes its share of the bonds, so a formally empty shell has one too.", "Energies are from the Fermi level, and states are counted down to −17 eV. A shell may have gaps between its marks, so its centre is a mean and needn't be a level. Weight in a distant band can pull a mark far out, and the centre too.", "Densities of states are of both spins, and are converged to about 5%, except beside narrow peaks and in dips. Those at the Fermi level are averaged over about 0.1 eV, so beside a steep edge they take in its tail.", "The rest of the states lies in shells that aren't named, such as most elements' outer s, or in no orbital, as between the atoms. Most metals' empty p shells aren't projected on, so their neighbours' counts and shares take in part of that weight.", "These states are calculated without spin–orbit coupling, which would split Hf 5d."], "values": {"filled_shells": {"Hf 5d": {"electrons_per_atom": 2.9, "centre_eV": -2.67, "lower_mark_eV": null, "upper_mark_eV": -0.5}, "Ga 4s": {"electrons_per_atom": 1.1, "centre_eV": -6.84, "lower_mark_eV": -7.9, "upper_mark_eV": -3.5}, "Ga 4p": {"electrons_per_atom": 2.5, "centre_eV": -2.32, "lower_mark_eV": -5.4, "upper_mark_eV": -1.1}, "C 2p": {"electrons_per_atom": 3.4, "centre_eV": -3.27, "lower_mark_eV": -5.0, "upper_mark_eV": -1.9}}, "states_at_the_fermi_level_per_eV_per_atom": 0.41, "mean_states_per_eV_per_atom_in_ranges_from_the_fermi_level": {"−1.5 to 0 eV": 0.42, "−0.3 to 0 eV": 0.42, "0 to 0.3 eV": 0.38, "0 to 1.5 eV": 0.35}, "shares_at_the_fermi_level_percent": {"Hf 5d": 81, "C 2p": 8, "Ga 4p": 6, "the rest": 5}, "states_at_the_fermi_level_per_eV_per_atom_of_its_element": {"Hf 5d": 0.59, "Ga 4s": 0.009, "Ga 4p": 0.18, "C 2p": 0.11}}, "structure": {"cell": {"a": 3.371, "b": 11.184, "c": 11.676}, "sites": [["Hf", "4a", 0, 0, 0], ["Hf", "4c", 0, 0.4223, 0.25], ["Hf", "8f", 0, 0.2616, 0.6074], ["Ga", "4c", 0, 0.1097, 0.25], ["C", "8f", 0, 0.3642, 0.0597]], "relaxed_in": "r²SCAN", "starting_structure": "a calculated one from the Alexandria database"}, "ground_state": {"method": "r²SCAN", "program": "our DFT code", "energy_above_hull_meV_per_atom": 35, "magnetic_order": "none"}, "notes_on_the_results": {"notes": ["Part of Hf 5d lies far down, among the s bands, which pull its lower mark down to −7.9 eV, so that isn't given as a value.", "Within 1.5 eV of the Fermi level the density of states, per eV and atom and averaged over about 0.1 eV, is highest (0.74) at the lower end of that range. Within 1.5 eV of the Fermi level it is lowest (0.28) at +0.85 eV."]}, "run_times": {"this_property": ["Our DFT code, r²SCAN single point with density of states (14 atoms, 363 k-points, 2,400-point k-mesh for the density of states): 72 s on 16 vCPUs (AMD EPYC)."]}}